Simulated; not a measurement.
{"formula": "InClF2", "space_group": "P4_2/mnm", "property": "electric field gradients and quadrupole couplings", "method": {"name": "r²SCAN", "program": "dft", "known_error": "In our tests on 74 crystals, 83 quadrupole couplings of various elements lay typically 10% from the measured ones, and within 25% four times in five, though small ones can be far off."}, "notes": ["The gradients are for atoms at rest. Vzz is the tensor's principal value of largest size. A coupling is the size of eQVzz/h, for the isotope's tabulated quadrupole moment Q (Stone, IAEA, INDC(NDS)-0833, 2021).", "Spin–orbit coupling is left out, which can move the gradients at and beside In. In our tests it moved some heavy elements' by next to nothing, and Bi's in Bi₂Se₃ by over half.", "The remaining notes are on the crystal's structure and ground state.", "The gap of a halide in r²SCAN is typically 25 to 35% too narrow, by our tests."], "values": {"sites": {"In": {"Vzz_1e21_V_per_m2": 0.91, "asymmetry": 0.78, "isotope": "115In", "quadrupole_coupling_size_MHz": 17.0, "highest_NQR_line_MHz": 2.69}, "Cl": {"Vzz_1e21_V_per_m2": -13.2, "asymmetry": 0.6, "Vzz_axis": "at right angles to c", "isotope": "35Cl", "quadrupole_coupling_size_MHz": 26.1, "highest_NQR_line_MHz": 13.8}, "F": {"Vzz_1e21_V_per_m2": 12.8, "asymmetry": 0.19}}}, "structure": {"cell": {"a": 5.134, "c": 10.736}, "sites": [["In", "4e", 0, 0, 0.1726], ["Cl", "4f", 0.2324, 0.2324, 0], ["F", "8j", 0.2132, 0.2132, 0.3035]], "relaxed_in": "r²SCAN", "starting_structure": "a calculated one, made by putting other elements into a structure from the Materials Project or the Crystallography Open Database and relaxing it with the learned potential PET-OMat"}, "ground_state": {"method": "r²SCAN", "program": "dft", "energy_above_hull_meV_per_atom": 11, "magnetic_order": "none"}, "notes_on_the_results": {"notes": ["By Löwdin's projections, Cl's p orbital along the axis of Vzz holds 1.93 electrons, and the two across it 1.72 each on average. These counts move charge from anions to cations, so they compare only between sites with like neighbours, and to about 0.03 electron. In our tests such counts followed large changes of a gradient, but not always those of about 10%."]}, "run_times": {"this_property": ["r²SCAN single point with electric field gradients (16 atoms, 128 k-points): 9 s on 4 vCPUs (AMD EPYC).", "r²SCAN single point (16 atoms, 128 k-points): 13 s on 4 vCPUs (AMD EPYC).", "Together these used 88 vCPU-seconds."]}}